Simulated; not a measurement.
{"formula": "Ir2Al3", "space_group": "P-3m1", "property": "relaxed structure and formation energy", "method": {"name": "r²SCAN", "program": "our DFT code", "known_error": "On alloys and other crystals with few anions or none in our tests, it missed measured formation enthalpies by 0.05 eV per atom and volumes by 1.5% on average. Its competing phases and elements may have used any of our builds. Put on one zero, their energies agreed within 0.13 meV per atom in nine of ten, but about one magnetic run in fifty ended in another state."}, "notes": ["A learned potential took the relaxation's first steps, and DFT finished it. No distortion of lower symmetry was looked for, except any that an order of spins or orbitals brings, so the crystal may be unstable against one.", "The values with spin–orbit coupling rest on a further run, with no atom moved. All the others leave it out. In our tests on six compounds, our DFT code and VASP differed by 0.01 eV per atom on average in the coupling's effect on the formation energy.", "The hull is built from a list of measured and predicted phases of these elements, in the same method. Most of those were relaxed by a learned potential and then loosely by DFT, which in a few left the potential's cell as it was.", "In our tests the cohesive energies of 22 transition metals missed by 0.4 eV per atom on average, and a compound carries its elements' errors in proportion.", "The states at the Fermi level are averaged over about 0.1 eV.", "A label such as Al1 counts that element's sites, in the structure's order.", "The formation energy is relative to fcc Ir and fcc Al.", "Our list of phases has no other structure of this formula, so none was compared."], "structure": {"cell": {"a": 4.18, "c": 5.119}, "sites": [["Ir", "2d", "1/3", "2/3", 0.1561], ["Al", "1a", 0, 0, 0], ["Al", "2d", "1/3", "2/3", 0.6416]], "relaxed_in": "r²SCAN", "before_relaxation": {"source": "a calculated one from the Alexandria database", "space_group": "P-3m1", "cell": {"a": 4.208, "c": 5.159}, "sites": [["Ir", "2d", "1/3", "2/3", 0.157], ["Al", "1a", 0, 0, 0], ["Al", "2d", "1/3", "2/3", 0.6416]]}}, "values": {"formation_energy_eV_per_atom": -0.851, "energy_above_hull_meV_per_atom": 93, "cohesive_energy_eV_per_atom": 5.86, "band_gap_eV": 0.0, "states_at_fermi_level_per_eV_per_atom": 0.55, "unenhanced_sommerfeld_coefficient_mJ_per_K2_per_mol_of_atoms": 1.29, "density_g_per_cm3": 9.98, "volume_Å3_per_atom": 15.49, "magnetic_order": "none", "formation_energy_with_spin_orbit_eV_per_atom": -0.832, "band_gap_with_spin_orbit_eV": 0.0, "states_at_fermi_level_with_spin_orbit_per_eV_per_atom": 0.54, "dimensions_of_bonding": 3, "is_polar": false, "nearest_neighbours_Å": {"Ir–Al": 2.49}, "neighbours": {"Ir": "8 Al (1 at 2.49, 3 at 2.54 and 4 at 2.63 Å) and 3 Ir at 2.89 Å", "Al1": "6 Ir at 2.54 Å and 6 Al at 3.03 Å", "Al2": "5 Ir (1 at 2.49 and 4 at 2.63 Å) and 6 Al (3 at 2.82 and 3 at 3.03 Å)"}, "lowest_mixture_of_other_formulas": [{"formula": "IrAl2", "space_group": "Cmcm", "share_of_atoms": 0.6, "formation_energy_eV_per_atom": -0.881, "structure_is_by_analogy": true}, {"formula": "IrAl", "space_group": "Pm-3m", "share_of_atoms": 0.4, "formation_energy_eV_per_atom": -1.037, "structure_is_from": "the Materials Project"}], "energy_above_that_mixture_meV_per_atom": 93}, "notes_on_the_results": {"notes": ["No lower state came from starting with parallel spins."]}, "run_times": {"relaxation_and_ground_state": ["The learned potential PET-MAD, first guess at the structure, which DFT may not use (5 atoms): 10 s on 4 vCPUs (Intel Xeon).", "Our DFT code, r²SCAN single point, 5 runs (5 atoms): from 5 s (525 k-points, light settings) to 8 s (1,152 k-points) on 4 vCPUs, summing to 32 s.", "Our DFT code, r²SCAN relaxation (5 atoms, 486 k-points, 4 steps): 8 s on 4 vCPUs (Intel Xeon).", "Our DFT code, r²SCAN single point with band energies (5 atoms, 800 k-points, bands at 330 k-points): 9 s on 4 vCPUs (AMD EPYC).", "Our DFT code, r²SCAN single point with density of states (5 atoms, 288 k-points, 2,304-point k-mesh for the density of states): 9 s on 4 vCPUs (Intel Xeon).", "Our DFT code, r²SCAN+SOC single point with density of states (5 atoms, 288 k-points, 2,304-point k-mesh for the density of states): 7 s on 16 vCPUs (AMD EPYC).", "Together these used 6.4 vCPU-minutes."]}}